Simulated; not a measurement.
{"material": "amorphous SiO₂/largely crystalline HfO₂ with an oxide layer of 50% Ta and 50% Tl", "family": "dipole layers between amorphous silica and largely crystalline hafnia", "design": {"dopant": "Tl", "codopant": "Ta", "share": 50}, "added_cations_1e14_per_cm2": {"Ta": 3.63, "Tl": 3.63}, "method": "Learned potentials made this structure. NEP89 quenched the two films, and PET-MAD relaxed them, and then, with every mass set to 25 u, melted the middle of the stack at 5000 K, held it at 3200 K for 4.5 ps, cooled it to 1400 K in 9 ps and then to 100 K, and relaxed it. r²SCAN at 500 eV (PAW, Γ point, dipole correction) then relaxed it for up to 12 steps, towards 0.12 eV/Å. Atoms tagged 0 stayed where the potentials put them, and those tagged 2 moved as one body. The undoped stacks' and crystalline oxides' values were calculated beforehand in the DFT code, with the same PAW files. A threshold shift is the vacuum step of a blank, which is the same stack with a layer of HfO₂, less this stack's.", "check_against_measurements": "This method missed its check: for six elements, differences between mean shifts were 0.32 V off, where 0.25 was allowed and predicting no change gives 0.44. That supports a large change's direction, and not its size. The other quantities are unchecked. No measured shift was compared for Tl.", "limits": "There is no silicon channel, gate metal or fixed charge, and the layer was put at the interface by hand. The potentials have no explicit long-range electrostatics. PET-MAD's energies favour large dipoles more than r²SCAN's do, so it probably exaggerates differences between layers. The slab's free faces can set its gap. The melt's height is fixed by an assumed volume for each oxide, which the added thickness mostly repeats.", "note": "This is one small glass. Its step scatters from glass to glass by 0.6 to 1.2 V, depending on the layer, so only the mean of many is a prediction. A state's shares are as the DFT code divides it among the atoms, and another division would give other shares.", "zero_of_the_shifts": "The blank only adds HfO₂ to HfO₂, which should shift nothing, yet its vacuum step lies 0.26 ± 0.05 V from that of the stack with no layer, for an unknown cause. So the zero of these shifts is unsure by about that much, and those from the blank were mostly more negative than the measured ones.", "threshold_shift_of_all_cells_V": {"mean": -0.627, "standard_error": 0.073, "cells": 128, "mean_from_the_stack_with_no_layer": -0.362}, "r2SCAN": {"vacuum_step_hafnia_less_silica_eV": -0.121, "slab_gap_eV": 3.552, "highest_filled_state_shares": {"O": 0.94, "Si": 0.0, "Hf": 0.02, "Ta": 0.01, "Tl": 0.03}, "lowest_empty_state_shares": {"O": 0.38, "Si": 0.04, "Hf": 0.02, "Ta": 0.55, "Tl": 0.0}, "threshold_shift_V": -1.471, "largest_force_left_eV_per_angstrom": 0.103, "dopants": {"Ta": {"effective_coordination_number": 4.66, "oxygen_bond_angstrom": 1.927, "share_of_its_oxygens_on_Si": 0.26, "share_of_its_oxygens_on_Hf": 0.58}, "Tl": {"effective_coordination_number": 3.2, "oxygen_bond_angstrom": 2.649, "share_of_its_oxygens_on_Si": 0.13, "share_of_its_oxygens_on_Hf": 0.6}}, "Si_O_Si_bridges": 44, "oxygens_on_one_Si": 8, "O_O_bonds": 0}, "structure_from_the_learned_potentials": {"cell_angstrom": [10.5, 10.5, 30.0], "elements": "O O O Si O O Si O O Si Si Si O O Si Si O Si O Si O Si Si Si O O Si O Si O O O Si Si O O Si O O Si O O Si O O O O O O O O O O Si O Si Si O O Si O O O O O O O O Si O O O O O O O Hf Hf Hf Hf Hf Hf O Hf O Hf O O O O Hf O Hf O O O Hf O O Hf O O O O O O Hf Hf O O O O Hf Hf O O O O O O O O O O Hf O O O O O Hf Hf Hf Hf O Hf O Hf O O O O O Hf Ta Tl O O Tl Ta O Tl Ta O O O O O O O O Tl O Ta", "tags": "10010000100000111011110111110010001010000100001011110011000110000111010121122221211111121222112222112211111121212121211121222121221122221212122111111111111111111111", "positions_angstrom": [[9.266, 8.825, 13.379], [1.394, 6.51, 7.71], [8.62, 4.161, 5.453], [0.566, 6.429, 11.192], [8.257, 10.079, 8.992], [5.277, 7.773, 5.924], [3.845, 8.242, 6.492], [9.301, 0.424, 6.891], [4.988, 8.338, 10.476], [4.896, 7.31, 9.203], [1.675, 0.043, 9.078], [8.517, 4.153, 8.58], [9.757, 8.275, 7.624], [2.667, 0.768, 8.041], [8.399, 9.97, 10.599], [7.049, 2.24, 11.328], [3.87, 4.141, 11.899], [6.628, 7.547, 6.778], [4.373, 5.908, 9.878], [2.544, 0.091, 12.151], [4.046, 2.147, 10.194], [6.477, 5.866, 19.176], [4.367, 3.67, 6.495], [4.598, 8.243, 12.06], [9.97, 9.873, 11.057], [10.014, 5.347, 11.829], [8.481, 4.905, 11.494], [0.761, 7.723, 12.155], [2.022, 5.938, 6.327], [6.277, 7.185, 8.345], [7.753, 8.633, 11.22], [3.202, 4.806, 6.361], [3.911, 0.792, 7.03], [8.727, 9.536, 7.542], [6.533, 2.606, 9.823], [3.847, 7.892, 8.096], [0.029, 9.164, 12.412], [3.892, 2.138, 6.072], [4.679, 3.568, 8.085], [0.535, 7.675, 8.43], [0.061, 2.708, 6.621], [8.071, 3.381, 11.911], [7.195, 4.681, 6.123], [7.486, 8.92, 6.71], [1.434, 8.998, 8.674], [0.747, 5.16, 5.61], [7.554, 6.017, 12.219], [3.81, 9.864, 6.25], [10.497, 7.012, 9.808], [7.756, 0.798, 11.304], [5.87, 8.35, 13.072], [3.169, 1.369, 17.258], [7.202, 4.192, 7.661], [10.064, 4.243, 6.272], [7.921, 5.265, 19.587], [3.55, 5.598, 11.26], [5.148, 2.332, 9.013], [7.341, 6.294, 6.062], [0.371, 0.977, 8.877], [4.159, 2.552, 11.755], [2.22, 0.071, 10.585], [2.702, 7.331, 5.738], [9.688, 4.899, 7.724], [8.979, 2.593, 8.697], [5.714, 4.137, 5.645], [1.96, 5.655, 10.986], [3.118, 1.575, 12.557], [8.264, 4.979, 9.915], [9.943, 1.676, 7.746], [3.923, 6.785, 12.302], [5.21, 1.019, 8.026], [1.181, 10.194, 12.977], [10.034, 0.885, 24.547], [9.836, 0.718, 17.397], [8.891, 1.403, 14.911], [1.284, 3.278, 22.531], [3.037, 4.695, 23.013], [1.284, 2.032, 24.119], [8.29, 7.277, 24.122], [7.712, 5.539, 16.054], [6.536, 4.696, 23.012], [6.609, 0.435, 18.847], [9.782, 7.199, 20.188], [1.155, 8.243, 20.356], [1.324, 1.807, 18.834], [3.132, 0.609, 19.23], [3.81, 4.137, 18.127], [8.296, 8.526, 22.54], [8.327, 9.57, 18.777], [1.286, 5.806, 22.732], [10.037, 9.941, 23.025], [1.288, 8.527, 22.539], [1.278, 3.143, 20.422], [10.191, 1.969, 20.789], [10.04, 8.573, 24.502], [3.036, 8.575, 24.495], [8.285, 2.03, 24.117], [3.034, 3.328, 24.488], [1.367, 4.342, 18.608], [8.47, 3.264, 20.336], [10.035, 3.326, 24.493], [4.785, 0.557, 22.729], [8.695, 3.952, 15.677], [2.912, 4.527, 20.863], [6.48, 9.693, 20.824], [2.932, 7.235, 20.767], [4.649, 8.415, 20.237], [10.0, 5.54, 18.853], [4.787, 5.81, 22.724], [1.316, 9.774, 19.058], [6.533, 3.326, 24.483], [6.239, 5.62, 17.558], [3.034, 9.943, 23.022], [8.224, 8.469, 20.409], [3.04, 6.132, 24.541], [6.575, 3.604, 20.951], [8.288, 0.553, 22.733], [8.041, 1.387, 19.801], [4.775, 9.83, 18.732], [3.026, 2.029, 20.651], [3.035, 0.887, 24.544], [10.17, 4.537, 20.813], [1.283, 0.555, 22.734], [4.783, 3.283, 22.529], [6.535, 9.944, 23.021], [3.767, 6.382, 15.891], [6.537, 6.133, 24.54], [3.172, 3.632, 15.706], [8.291, 3.278, 22.531], [8.288, 5.806, 22.729], [10.076, 0.545, 19.347], [4.695, 3.346, 20.409], [4.784, 2.033, 24.113], [4.788, 7.279, 24.119], [10.036, 6.131, 24.545], [10.037, 4.693, 23.017], [9.986, 9.643, 20.91], [1.287, 7.278, 24.124], [5.126, 5.343, 19.896], [6.538, 8.575, 24.493], [3.169, 9.769, 20.847], [4.786, 8.532, 22.537], [6.533, 0.886, 24.542], [2.984, 5.859, 19.235], [7.652, 7.746, 12.986], [0.106, 2.643, 13.694], [3.655, 9.475, 12.494], [5.986, 4.531, 15.275], [3.219, 8.627, 16.595], [2.116, 2.927, 17.208], [9.084, 6.323, 17.288], [5.58, 1.562, 15.24], [8.952, 2.182, 16.548], [5.692, 2.238, 12.254], [1.244, 6.832, 18.807], [9.262, 3.466, 18.406], [4.087, 7.356, 18.535], [6.563, 7.41, 19.715], [0.571, 2.736, 16.246], [7.181, 1.49, 17.172], [7.768, 7.067, 14.737], [9.753, 8.905, 16.38], [5.138, 1.757, 19.294], [4.508, 4.845, 16.365]]}, "structure_after_r2SCAN": {"cell_angstrom": [10.5, 10.5, 30.0], "elements": "O O O Si O O Si O O Si Si Si O O Si Si O Si O Si O Si Si Si O O Si O Si O O O Si Si O O Si O O Si O O Si O O O O O O O O O O Si O Si Si O O Si O O O O O O O O Si O O O O O O O Hf Hf Hf Hf Hf Hf O Hf O Hf O O O O Hf O Hf O O O Hf O O Hf O O O O O O Hf Hf O O O O Hf Hf O O O O O O O O O O Hf O O O O O Hf Hf Hf Hf O Hf O Hf O O O O O Hf Ta Tl O O Tl Ta O Tl Ta O O O O O O O O Tl O Ta", "tags": "10010000100000111011110111110010001010000100001011110011000110000111010121122221211111121222112222112211111121212121211121222121221122221212122111111111111111111111", "positions_angstrom": [[9.269, 8.854, 13.381], [1.394, 6.51, 7.71], [8.62, 4.161, 5.453], [0.581, 6.423, 11.188], [8.257, 10.079, 8.992], [5.277, 7.773, 5.924], [3.845, 8.242, 6.492], [9.301, 0.424, 6.891], [4.988, 8.346, 10.465], [4.896, 7.31, 9.203], [1.675, 0.043, 9.078], [8.517, 4.153, 8.58], [9.757, 8.275, 7.624], [2.667, 0.768, 8.041], [8.4, 9.951, 10.604], [7.051, 2.226, 11.326], [3.888, 4.14, 11.89], [6.628, 7.547, 6.778], [4.389, 5.905, 9.872], [2.54, 0.094, 12.148], [4.046, 2.152, 10.187], [6.501, 6.076, 19.306], [4.367, 3.67, 6.495], [4.616, 8.255, 12.058], [9.977, 9.864, 11.04], [10.045, 5.311, 11.795], [8.496, 4.899, 11.494], [0.749, 7.72, 12.149], [2.022, 5.938, 6.327], [6.277, 7.185, 8.345], [7.772, 8.601, 11.208], [3.202, 4.806, 6.361], [3.911, 0.792, 7.03], [8.727, 9.536, 7.542], [6.535, 2.596, 9.818], [3.847, 7.892, 8.096], [0.03, 9.168, 12.407], [3.892, 2.138, 6.072], [4.679, 3.568, 8.085], [0.535, 7.675, 8.43], [0.061, 2.708, 6.621], [8.07, 3.377, 11.896], [7.195, 4.681, 6.123], [7.486, 8.92, 6.71], [1.434, 8.998, 8.674], [0.747, 5.16, 5.61], [7.615, 6.026, 12.249], [3.81, 9.864, 6.25], [10.507, 7.002, 9.799], [7.75, 0.78, 11.3], [5.885, 8.379, 13.066], [3.212, 1.597, 17.394], [7.202, 4.192, 7.661], [10.064, 4.243, 6.272], [7.945, 5.468, 19.71], [3.571, 5.6, 11.261], [5.148, 2.332, 9.013], [7.341, 6.294, 6.062], [0.371, 0.977, 8.877], [4.164, 2.548, 11.751], [2.221, 0.074, 10.578], [2.702, 7.331, 5.738], [9.688, 4.899, 7.724], [8.979, 2.593, 8.697], [5.714, 4.137, 5.645], [1.984, 5.674, 10.976], [3.115, 1.578, 12.546], [8.255, 4.98, 9.912], [9.943, 1.676, 7.746], [3.955, 6.789, 12.296], [5.21, 1.019, 8.026], [1.181, 10.195, 12.967], [10.055, 1.091, 24.683], [9.877, 0.923, 17.538], [8.927, 1.556, 15.067], [1.306, 3.484, 22.667], [3.058, 4.902, 23.148], [1.306, 2.239, 24.255], [8.311, 7.484, 24.258], [7.749, 5.675, 16.183], [6.558, 4.903, 23.148], [6.633, 0.634, 18.995], [9.794, 7.415, 20.31], [1.18, 8.464, 20.493], [1.365, 2.022, 18.972], [3.169, 0.833, 19.366], [3.82, 4.378, 18.245], [8.317, 8.733, 22.676], [8.349, 9.78, 18.907], [1.307, 6.012, 22.868], [10.058, 10.148, 23.161], [1.309, 8.733, 22.675], [1.306, 3.353, 20.566], [10.214, 2.181, 20.921], [10.062, 8.78, 24.638], [3.057, 8.782, 24.631], [8.307, 2.237, 24.253], [3.055, 3.534, 24.623], [1.374, 4.552, 18.728], [8.483, 3.476, 20.477], [10.056, 3.533, 24.628], [4.806, 0.763, 22.864], [8.766, 4.126, 15.771], [2.932, 4.734, 20.992], [6.502, 9.906, 20.952], [2.96, 7.448, 20.902], [4.675, 8.628, 20.379], [10.021, 5.758, 18.986], [4.809, 6.016, 22.86], [1.339, 9.982, 19.19], [6.555, 3.533, 24.619], [6.274, 5.832, 17.688], [3.055, 10.15, 23.157], [8.246, 8.682, 20.551], [3.062, 6.339, 24.676], [6.6, 3.812, 21.082], [8.309, 0.76, 22.869], [8.062, 1.603, 19.936], [4.807, 10.035, 18.864], [3.056, 2.238, 20.789], [3.057, 1.093, 24.679], [10.191, 4.747, 20.93], [1.305, 0.761, 22.87], [4.804, 3.49, 22.665], [6.556, 10.151, 23.156], [3.865, 6.62, 15.968], [6.559, 6.34, 24.676], [3.184, 3.872, 15.841], [8.313, 3.484, 22.667], [8.31, 6.013, 22.864], [10.094, 0.76, 19.494], [4.726, 3.554, 20.553], [4.805, 2.239, 24.249], [4.81, 7.486, 24.254], [10.058, 6.338, 24.68], [10.058, 4.899, 23.153], [10.008, 9.854, 21.039], [1.309, 7.485, 24.259], [5.154, 5.544, 20.029], [6.56, 8.782, 24.628], [3.187, 9.978, 20.968], [4.808, 8.738, 22.672], [6.554, 1.093, 24.677], [2.998, 6.078, 19.382], [7.668, 7.762, 13.017], [0.131, 2.772, 13.864], [3.654, 9.477, 12.468], [6.023, 4.611, 15.458], [3.243, 8.816, 16.786], [2.133, 3.149, 17.349], [9.116, 6.499, 17.39], [5.474, 1.834, 15.438], [8.964, 2.363, 16.695], [5.692, 2.224, 12.246], [1.265, 7.055, 18.94], [9.259, 3.661, 18.512], [4.124, 7.554, 18.674], [6.595, 7.616, 19.856], [0.617, 2.909, 16.357], [7.2, 1.681, 17.299], [7.764, 7.116, 14.77], [9.777, 9.114, 16.538], [5.173, 1.973, 19.431], [4.54, 5.07, 16.496]]}, "run_times": ["melt and quench of 2 cells with the learned potential PET-MAD, 64 runs (164 atoms): 2,117 to 5,622 s each on 4 vCPUs (AMD EPYC, Intel Xeon).", "r²SCAN relaxation, 128 runs (164 atoms): 115 to 777 s each on 16 vCPUs (AMD EPYC, Intel Xeon).", "HSE06 single point, 4 runs (164 atoms): 643 to 810 s each on 16 vCPUs (AMD EPYC)."]}